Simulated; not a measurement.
{"material": "amorphous SiO₂/largely crystalline HfO₂ with an oxide layer of 75% Sc and 25% Ba", "family": "dipole layers between amorphous silica and largely crystalline hafnia", "design": {"dopant": "Ba", "codopant": "Sc", "share": 75}, "added_cations_1e14_per_cm2": {"Ba": 1.81, "Sc": 5.44}, "method": "Learned potentials made this structure. NEP89 quenched the two films, and PET-MAD relaxed them, and then, with every mass set to 25 u, melted the middle of the stack at 5000 K, held it at 3200 K for 4.5 ps, cooled it to 1400 K in 9 ps and then to 100 K, and relaxed it. r²SCAN at 500 eV (PAW, Γ point, dipole correction) then relaxed it for up to 12 steps, towards 0.12 eV/Å. Atoms tagged 0 stayed where the potentials put them, and those tagged 2 moved as one body. The undoped stacks' and crystalline oxides' values were calculated beforehand in the DFT code, with the same PAW files. A threshold shift is the vacuum step of a blank, which is the same stack with a layer of HfO₂, less this stack's.", "check_against_measurements": "This method missed its check: for six elements, differences between mean shifts were 0.32 V off, where 0.25 was allowed and predicting no change gives 0.44. That supports a large change's direction, and not its size. The other quantities are unchecked. No measured shift was compared for Ba. Measured with Sc alone, in other stacks: −0.05 V for a whole film of its oxide, with fixed charge taken out (Adachi et al., ECS Transactions 11(4), 157, 2007).", "limits": "There is no silicon channel, gate metal or fixed charge, and the layer was put at the interface by hand. The potentials have no explicit long-range electrostatics. PET-MAD's energies favour large dipoles more than r²SCAN's do, so it probably exaggerates differences between layers. The slab's free faces can set its gap. The melt's height is fixed by an assumed volume for each oxide, which the added thickness mostly repeats.", "note": "This is one small glass. Its step scatters from glass to glass by 0.6 to 1.2 V, depending on the layer, so only the mean of many is a prediction. A state's shares are as the DFT code divides it among the atoms, and another division would give other shares.", "zero_of_the_shifts": "The blank only adds HfO₂ to HfO₂, which should shift nothing, yet its vacuum step lies 0.26 ± 0.05 V from that of the stack with no layer, for an unknown cause. So the zero of these shifts is unsure by about that much, and those from the blank were mostly more negative than the measured ones.", "threshold_shift_of_all_cells_V": {"mean": -0.555, "standard_error": 0.081, "cells": 128, "mean_from_the_stack_with_no_layer": -0.291}, "r2SCAN": {"vacuum_step_hafnia_less_silica_eV": 0.712, "slab_gap_eV": 2.53, "highest_filled_state_shares": {"O": 0.96, "Si": 0.0, "Hf": 0.04, "Ba": 0.0, "Sc": 0.0}, "lowest_empty_state_shares": {"O": 0.57, "Si": 0.41, "Hf": 0.0, "Ba": 0.0, "Sc": 0.02}, "threshold_shift_V": -2.386, "largest_force_left_eV_per_angstrom": 0.475, "dopants": {"Ba": {"effective_coordination_number": 5.65, "oxygen_bond_angstrom": 2.713, "share_of_its_oxygens_on_Si": 0.69, "share_of_its_oxygens_on_Hf": 0.69}, "Sc": {"effective_coordination_number": 4.98, "oxygen_bond_angstrom": 2.058, "share_of_its_oxygens_on_Si": 0.52, "share_of_its_oxygens_on_Hf": 0.64}}, "Si_O_Si_bridges": 38, "oxygens_on_one_Si": 19, "O_O_bonds": 0}, "structure_from_the_learned_potentials": {"cell_angstrom": [10.5, 10.5, 29.0], "elements": "O O O Si O O O Si Si Si O O O O Si O O O O O O O O O O Si Si O O O Si Si O Si O O Si O O O Si Si Si O Si O O Si O O O O O O O O Si O Si O O Si Si O Si O Si Si O Si O O O Hf O O Hf O O Hf O O O Hf O O Hf Hf Hf O O Hf Hf O O O Hf Hf O O O O O O O Hf O Hf Hf Hf O O O O O O O Hf O O Hf O O Hf O Hf O O O Hf Hf O Hf O O O O O O O O Hf Hf O O O O Ba O Sc Sc O O O O O Ba O Sc Sc Sc Sc O", "tags": "1001110110101101100000101001101011100010000010100111001000101100001101112212211111121222211122112122221221111212122211112211211111112121122221211111111111111111111", "positions_angstrom": [[4.991, 6.97, 13.901], [8.244, 7.063, 5.198], [1.873, 1.411, 7.017], [2.842, 5.259, 11.228], [3.019, 8.492, 12.537], [2.282, 6.373, 10.23], [1.326, 9.439, 7.286], [7.715, 6.165, 11.198], [10.142, 2.804, 9.574], [7.905, 9.722, 8.493], [9.478, 0.067, 12.853], [9.821, 8.393, 6.476], [9.064, 6.044, 12.028], [2.035, 5.311, 12.616], [4.308, 3.884, 6.406], [3.491, 0.452, 11.882], [5.416, 3.433, 10.345], [9.495, 9.501, 8.823], [7.973, 9.884, 5.282], [5.726, 4.216, 5.683], [7.394, 2.097, 5.55], [3.8, 10.243, 7.511], [0.35, 1.73, 14.743], [7.485, 3.846, 7.599], [7.592, 5.834, 9.575], [7.238, 3.66, 5.986], [0.405, 1.994, 6.766], [0.197, 2.126, 10.818], [6.882, 4.925, 11.996], [1.698, 5.361, 7.753], [8.244, 9.684, 16.222], [2.68, 9.256, 8.134], [2.838, 3.886, 10.301], [3.423, 9.5, 11.207], [10.496, 3.874, 13.201], [7.784, 0.582, 7.612], [1.443, 4.853, 6.222], [3.001, 4.612, 5.712], [4.403, 5.524, 11.538], [8.394, 4.509, 5.208], [8.338, 4.94, 8.457], [3.43, 1.327, 7.407], [1.965, 6.646, 8.692], [0.536, 7.417, 8.749], [6.379, 9.067, 11.1], [4.382, 4.26, 8.01], [9.413, 4.186, 9.483], [0.031, 8.687, 7.879], [7.431, 8.528, 7.455], [2.52, 9.521, 9.798], [4.831, 8.873, 10.709], [1.483, 7.665, 17.644], [0.649, 3.451, 6.13], [0.347, 5.81, 5.419], [7.078, 9.793, 9.828], [4.195, 2.248, 6.319], [9.213, 5.822, 5.734], [9.158, 5.789, 7.361], [5.409, 4.262, 11.764], [9.852, 1.128, 5.886], [7.038, 7.616, 11.369], [1.612, 1.025, 15.508], [8.248, 0.815, 6.059], [3.086, 7.684, 8.073], [8.273, 8.459, 6.039], [10.147, 2.132, 8.162], [3.736, 7.979, 13.955], [4.116, 3.39, 9.379], [3.798, 1.894, 8.879], [1.061, 4.877, 13.871], [4.362, 9.152, 14.97], [7.64, 6.096, 14.7], [9.14, 0.988, 21.526], [5.217, 9.824, 22.227], [10.456, 4.066, 17.315], [3.943, 2.682, 23.425], [5.416, 6.145, 21.914], [5.871, 1.088, 17.852], [9.476, 7.912, 21.024], [3.872, 4.214, 19.165], [10.075, 5.88, 19.608], [8.691, 2.244, 18.17], [2.63, 9.903, 19.528], [2.836, 7.707, 23.171], [8.05, 9.043, 14.666], [1.048, 4.358, 21.732], [5.31, 2.612, 21.884], [7.77, 0.945, 23.063], [0.379, 6.354, 21.714], [3.582, 0.034, 17.271], [1.774, 6.758, 20.246], [9.558, 4.017, 19.274], [2.596, 4.361, 23.034], [3.397, 9.662, 23.62], [8.935, 3.781, 21.204], [6.962, 7.003, 20.807], [10.478, 2.556, 21.991], [1.315, 0.964, 18.972], [6.016, 8.093, 22.716], [6.865, 5.932, 23.412], [3.803, 4.265, 21.389], [6.331, 4.33, 21.507], [5.843, 1.106, 14.491], [8.73, 9.466, 23.025], [1.142, 8.302, 22.262], [9.916, 7.889, 18.715], [3.017, 1.625, 14.949], [4.405, 0.635, 19.198], [8.112, 5.54, 16.666], [7.991, 7.566, 22.586], [8.275, 2.426, 13.129], [9.139, 2.615, 23.544], [5.259, 2.539, 19.84], [1.465, 2.691, 23.597], [1.567, 6.116, 23.475], [1.12, 0.699, 22.056], [7.787, 4.619, 18.445], [6.151, 7.575, 18.919], [8.406, 3.786, 15.581], [4.722, 6.146, 19.679], [10.228, 9.795, 21.463], [3.87, 7.735, 21.513], [0.033, 9.825, 19.486], [7.694, 0.53, 13.641], [6.154, 0.002, 23.802], [9.552, 2.362, 16.416], [8.015, 7.976, 18.677], [8.322, 0.779, 15.739], [9.533, 9.258, 17.011], [3.154, 7.884, 19.6], [1.085, 5.641, 16.713], [5.188, 3.938, 17.709], [7.902, 4.258, 22.91], [2.942, 2.138, 19.063], [6.434, 0.884, 21.498], [0.34, 2.425, 19.889], [4.199, 7.924, 17.808], [6.664, 2.697, 23.393], [9.295, 5.991, 22.922], [3.82, 0.886, 21.549], [4.021, 5.973, 23.433], [2.812, 8.742, 16.564], [2.696, 1.081, 23.195], [2.623, 5.009, 17.825], [6.702, 9.303, 16.67], [2.597, 7.36, 14.979], [1.953, 4.455, 15.158], [10.468, 8.328, 13.715], [5.264, 9.282, 19.885], [6.462, 7.68, 15.133], [6.667, 2.828, 18.445], [6.414, 6.626, 16.912], [6.524, 10.041, 12.356], [9.73, 6.581, 17.036], [4.894, 3.358, 12.98], [0.987, 1.381, 17.035], [4.459, 4.711, 15.453], [1.572, 9.917, 15.368], [4.249, 1.483, 13.382], [5.278, 0.212, 16.187], [10.184, 1.892, 12.794], [8.565, 4.624, 13.556], [0.105, 5.946, 14.633]]}, "structure_after_r2SCAN": {"cell_angstrom": [10.5, 10.5, 29.0], "elements": "O O O Si O O O Si Si Si O O O O Si O O O O O O O O O O Si Si O O O Si Si O Si O O Si O O O Si Si Si O Si O O Si O O O O O O O O Si O Si O O Si Si O Si O Si Si O Si O O O Hf O O Hf O O Hf O O O Hf O O Hf Hf Hf O O Hf Hf O O O Hf Hf O O O O O O O Hf O Hf Hf Hf O O O O O O O Hf O O Hf O O Hf O Hf O O O Hf Hf O Hf O O O O O O O O Hf Hf O O O O Ba O Sc Sc O O O O O Ba O Sc Sc Sc Sc O", "tags": "1001110110101101100000101001101011100010000010100111001000101100001101112212211111121222211122112122221221111212122211112211211111112121122221211111111111111111111", "positions_angstrom": [[4.89, 6.979, 13.677], [8.244, 7.063, 5.198], [1.873, 1.411, 7.017], [2.927, 5.26, 11.168], [2.897, 8.502, 12.412], [2.269, 6.357, 10.217], [1.326, 9.439, 7.286], [7.704, 6.26, 11.13], [10.198, 2.827, 9.562], [7.905, 9.722, 8.493], [9.353, 0.114, 12.616], [9.821, 8.393, 6.476], [9.081, 6.23, 11.902], [2.183, 5.304, 12.577], [4.308, 3.884, 6.406], [3.399, 0.492, 11.788], [5.504, 3.41, 10.284], [9.495, 9.501, 8.823], [7.973, 9.884, 5.282], [5.726, 4.216, 5.683], [7.394, 2.097, 5.55], [3.8, 10.243, 7.511], [0.324, 1.76, 14.55], [7.485, 3.846, 7.599], [7.583, 5.894, 9.51], [7.238, 3.66, 5.986], [0.405, 1.994, 6.766], [0.369, 2.15, 10.75], [6.941, 4.98, 11.914], [1.698, 5.361, 7.753], [8.122, 9.72, 16.046], [2.68, 9.256, 8.134], [2.898, 3.873, 10.284], [3.341, 9.531, 11.15], [10.517, 3.91, 12.903], [7.784, 0.582, 7.612], [1.443, 4.853, 6.222], [3.001, 4.612, 5.712], [4.498, 5.555, 11.342], [8.394, 4.509, 5.208], [8.338, 4.94, 8.457], [3.43, 1.327, 7.407], [1.965, 6.646, 8.692], [0.536, 7.417, 8.749], [6.275, 9.111, 11.04], [4.382, 4.26, 8.01], [9.37, 4.161, 9.495], [0.031, 8.687, 7.879], [7.431, 8.528, 7.455], [2.424, 9.539, 9.756], [4.739, 8.917, 10.603], [1.384, 7.716, 17.574], [0.649, 3.451, 6.13], [0.347, 5.81, 5.419], [7.034, 9.822, 9.791], [4.195, 2.248, 6.319], [9.213, 5.822, 5.734], [9.158, 5.789, 7.361], [5.483, 4.298, 11.675], [9.852, 1.128, 5.886], [6.942, 7.666, 11.303], [1.548, 0.998, 15.329], [8.248, 0.815, 6.059], [3.086, 7.684, 8.073], [8.273, 8.459, 6.039], [10.147, 2.132, 8.162], [3.628, 7.962, 13.812], [4.165, 3.375, 9.372], [3.798, 1.894, 8.879], [1.058, 4.852, 13.678], [4.264, 9.136, 14.798], [7.667, 6.264, 14.568], [9.028, 0.963, 21.286], [5.105, 9.8, 21.986], [10.521, 3.977, 17.18], [3.831, 2.657, 23.184], [5.304, 6.12, 21.674], [5.768, 1.055, 17.65], [9.348, 7.895, 20.72], [3.768, 4.162, 18.96], [10.011, 5.861, 19.339], [8.616, 2.244, 17.937], [2.54, 9.883, 19.354], [2.724, 7.682, 22.93], [7.961, 9.121, 14.481], [0.936, 4.333, 21.491], [5.198, 2.587, 21.644], [7.658, 0.92, 22.822], [0.267, 6.329, 21.474], [3.437, 0.028, 17.088], [1.743, 6.605, 20.092], [9.477, 3.993, 19.057], [2.484, 4.336, 22.793], [3.285, 9.637, 23.379], [8.828, 3.761, 20.955], [6.842, 7.023, 20.541], [10.366, 2.531, 21.751], [1.224, 0.929, 18.776], [5.904, 8.068, 22.475], [6.753, 5.908, 23.171], [3.691, 4.24, 21.148], [6.219, 4.306, 21.267], [5.777, 1.159, 14.367], [8.618, 9.441, 22.784], [1.03, 8.278, 22.021], [9.822, 7.856, 18.471], [2.981, 1.582, 14.807], [4.304, 0.612, 19.013], [7.964, 5.76, 16.606], [7.879, 7.542, 22.345], [8.257, 2.489, 13.048], [9.027, 2.59, 23.303], [5.163, 2.513, 19.607], [1.353, 2.666, 23.356], [1.455, 6.091, 23.235], [1.008, 0.674, 21.815], [7.707, 4.578, 18.204], [5.981, 7.545, 18.682], [8.46, 3.959, 15.459], [4.639, 6.133, 19.426], [10.116, 9.77, 21.222], [3.758, 7.71, 21.272], [-0.072, 9.804, 19.255], [7.631, 0.6, 13.508], [6.042, -0.023, 23.561], [9.508, 2.419, 16.222], [7.9, 7.416, 18.162], [8.269, 0.808, 15.57], [9.345, 9.229, 16.89], [2.996, 7.838, 19.38], [1.033, 5.564, 16.529], [5.092, 3.897, 17.5], [7.79, 4.234, 22.669], [2.838, 2.136, 18.844], [6.322, 0.859, 21.257], [0.236, 2.384, 19.665], [4.068, 7.941, 17.606], [6.552, 2.672, 23.152], [9.183, 5.966, 22.681], [3.708, 0.861, 21.308], [3.909, 5.948, 23.193], [2.671, 8.735, 16.404], [2.584, 1.056, 22.954], [2.6, 5.058, 17.618], [6.588, 9.306, 16.486], [2.511, 7.317, 14.841], [1.855, 4.375, 14.995], [10.314, 8.326, 13.458], [5.198, 9.274, 19.651], [6.339, 7.738, 14.916], [6.578, 2.8, 18.216], [6.1, 6.599, 16.591], [6.372, 10.11, 12.272], [9.773, 6.556, 16.77], [4.899, 3.427, 12.873], [0.899, 1.323, 16.835], [4.381, 4.774, 15.315], [1.472, 9.898, 15.127], [4.212, 1.539, 13.249], [5.12, 0.221, 16.006], [10.13, 1.919, 12.663], [8.652, 4.783, 13.529], [0.047, 5.914, 14.36]]}, "run_times": ["melt and quench of 2 cells with the learned potential PET-MAD, 64 runs (163 atoms): 2,089 to 5,390 s each on 4 vCPUs (AMD EPYC, Intel Xeon).", "r²SCAN relaxation, 128 runs (163 atoms): 116 to 1,160 s each on 16 vCPUs (AMD EPYC, Intel Xeon).", "HSE06 single point, 4 runs (163 atoms): 442 to 1,558 s each on 16 vCPUs (AMD EPYC, Intel Xeon)."]}